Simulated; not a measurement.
{"reaction": "Sn(NMe2)3(OH) → Sn(NMe2)2(OH) + NMe2", "what": "Loss of NMe2 from tris(dimethylamido)(hydroxo)tin as a radical, in the gas", "ligands": {"NMe2": "dimethylamido", "OH": "hydroxo"}, "about": "Each species is calculated as one uncharged molecule in vacuum, in its lowest form found, whatever its form in a real solid, liquid or vapour. Molecules are chosen to fill series, and some have never been made.", "series": ["Loss of NMe2 from M(NMe2)3(OH) as a radical, in the gas", "Loss of X from Sn(OH)X3 as a radical, in the gas", "Loss of NMe2 from Sn(NMe2)3Z as a radical, in the gas", "Loss of NMe2 from Sn(NMe2)ₙ(OH)₄₋ₙ as a radical, in the gas"], "method": {"program": "The DFT code, in Gaussian basis sets, with all electrons and scalar relativity (X2C).", "structures": "Shapes, conformers and spins were searched with the learned potential OrbMol-v2. The lowest few of each spin were then relaxed in PBE0-D3(BJ), which also gave the harmonic vibrations. That used x2c-TZVPPall on C and H, and the energies' basis on other atoms.", "energies": "Single points on those structures, each with a search for lower electronic states, in x2c-TZVPPall (quadruple zeta from K on) with added diffuse functions, and with no counterpoise correction. Open shells are unrestricted, and so is a singlet where that lowers it. Each species has the spin that is lowest in ωB97M-V, which is the main method. ωB97M(2) is a double hybrid.", "CCSD(T)": "On restricted Hartree–Fock orbitals, in x2c-TZVPPall, plus MP2's change on going to x2c-QZVPPall with added diffuse functions. Hf to Hg instead have cc-pwCVTZ-PP and cc-pwCVQZ-PP, with core potentials. The valence is correlated, with any shells just under it, and the rest is frozen. It isn't extrapolated to a complete basis.", "thermal_terms": "An ideal gas at 1 bar, of rigid rotors with PBE0-D3(BJ)'s unscaled harmonic vibrations. The entropy of modes under about 100 cm⁻¹ is damped by Grimme's formula. Only one conformer counts, so entropies and free energies of floppy molecules are rough. All the methods share these terms, and the spin–orbit shift.", "charges_and_bond_orders": "Intrinsic charges and spin populations come from the DFT code's own form of intrinsic atomic orbitals, and bond orders are Wiberg–Mayer indices in similar orbitals.", "spin_orbit_coupling": "Its shift is that of self-consistent two-component PBE0, in a triple-zeta basis with spin–orbit core potentials on heavy atoms. A light degenerate radical has its first-order lowering instead, and a free F, Cl or Br atom has its hydride's shift plus that lowering (an atom's from the DFT code's built-in PBE atom)."}, "check_against_measurements": "This reaction counts as unchecked, as the check had too few cases like it. On 36 measured main-group bond enthalpies (nearly all to H, halogens or alkyls, and none of them to Ga or In), ωB97M-V is off by a mean of 10 kJ/mol (3.1%), and passes the marks that were set beforehand.", "check_of_the_search": "Of 139 random reactions that were searched again, with 2.5 times the effort and other random starts, 0 of 263 species and 2 of 32 saddles came out over 4 kJ/mol lower. The largest fall in a barrier was 41 kJ/mol (13%). The reaction enthalpies moved by a mean of 0.1 kJ/mol (0.04%). That leaves out 1 whose repeat hadn't ended.", "products_less_reactants": {"enthalpy_at_298_K_kJ_per_mol": {"ωB97M-V": 237.2, "PBE0-D3(BJ)": 210.3, "r²SCAN-D4": 179.9, "ωB97M(2)": 244.4, "CCSD(T)": 244.3}, "agreement": "The 5 values agree on its sign. They span 65 kJ/mol, or 27% of ωB97M-V's.", "its_parts_kJ_per_mol": {"ωB97M-V electronic energy": 250.9, "spin–orbit shift": -0.2, "PBE0-D3(BJ) zero-point energy": -15.0, "heating to 298 K": 1.4}, "PBE0-D3(BJ)_entropy_at_298_K_J_per_mol_K": 192, "ωB97M-V_Gibbs_energy_at_1_bar_kJ_per_mol": {"298 K": 180, "500 K": 139, "700 K": 99}, "D3(BJ)_dispersion's_part_of_PBE0's_value_kJ_per_mol": 18.2}, "the_broken_bond_in_PBE0-D3(BJ)": {"ligand": "NMe2", "distances_Å": {"Sn–N": 2.021}, "bond_order": 0.77, "relaxed_force_constant_N_per_m": 257, "ligand's_intrinsic_charge_e": -0.37, "ligand's_Bader_charge_e": -0.54, "electronic_energy_to_part_the_unrelaxed_fragments_kJ_per_mol": 247, "their_relaxation_afterwards_kJ_per_mol": {"the rest": -23, "the ligand": -2}}, "ceilings_on_the_rate": {"method": "A rough ceiling, as no path was searched: the equilibrium constant, times the rate at which the two products would rejoin if every collision of hard spheres 5 Å across did so, and at most kT/h. A barrier to rejoining, a change of spin or the need to line up makes the real rate lower, perhaps by powers of ten. It's the forward rate alone, in the high-pressure limit, so a small molecule at a reactor's pressure can be far slower, and a surface far faster. The rates aren't checked against measurements, and an error of 10 kJ/mol changes one 8-fold at 300 °C. The methods share their entropies, whose error can be tenfold too, and isn't in the spread.", "200 °C": {"log10_of_the_rate_per_s": {"ωB97M-V": -6.2, "PBE0-D3(BJ)": -3.2, "r²SCAN-D4": 0.2, "ωB97M(2)": -7.0, "CCSD(T)": -6.9}, "spread_across_methods_in_powers_of_ten": 7.1, "in_ωB97M-V": {"set_by": "the products' parting", "ΔH_kJ_per_mol": 236, "log10_of_the_prefactor_of_exp(−ΔH/RT)_per_s": 19.9}}, "300 °C": {"log10_of_the_rate_per_s": {"ωB97M-V": -1.6, "PBE0-D3(BJ)": 0.9, "r²SCAN-D4": 3.7, "ωB97M(2)": -2.2, "CCSD(T)": -2.2}, "spread_across_methods_in_powers_of_ten": 5.9, "in_ωB97M-V": {"set_by": "the products' parting", "ΔH_kJ_per_mol": 235, "log10_of_the_prefactor_of_exp(−ΔH/RT)_per_s": 19.9}}, "400 °C": {"log10_of_the_rate_per_s": {"ωB97M-V": 1.6, "PBE0-D3(BJ)": 3.7, "r²SCAN-D4": 6.1, "ωB97M(2)": 1.1, "CCSD(T)": 1.1}, "spread_across_methods_in_powers_of_ten": 5.0, "in_ωB97M-V": {"set_by": "the products' parting", "ΔH_kJ_per_mol": 234, "log10_of_the_prefactor_of_exp(−ΔH/RT)_per_s": 19.8}}}, "species": [{"species": "Sn(NMe2)3(OH)", "name": "tris(dimethylamido)(hydroxo)tin", "formula": "C6H19N3OSn", "spin": "singlet", "starts_relaxed": {"by the learned potential": 32, "by DFT, until clearly higher": 2}, "in_PBE0-D3(BJ)": {"bonds_to_the_centre": [{"ligand": "NMe2", "count": 2, "distances_Å": {"Sn–N": 2.021}, "bond_order": 0.77, "relaxed_force_constant_N_per_m": 257, "ligand's_intrinsic_charge_e": -0.37}, {"ligand": "NMe2", "count": 1, "distances_Å": {"Sn–N": 2.004}, "bond_order": 0.81, "relaxed_force_constant_N_per_m": 276, "ligand's_intrinsic_charge_e": -0.36}, {"ligand": "OH", "count": 1, "distances_Å": {"Sn–O": 1.973}, "bond_order": 0.71, "relaxed_force_constant_N_per_m": 308, "ligand's_intrinsic_charge_e": -0.49}], "angles_degrees": {"N–Sn–N": [104, 106, 123], "N–Sn–O": [101, 105, 119]}, "centre's_charge_e": {"intrinsic": 1.57, "Bader": 2.24}, "dipole_moment_D": 1.36, "highest_filled_level_eV": -5.89, "orbital_gap_eV": 5.29, "zero_point_energy_kJ_per_mol": 677.6, "entropy_at_298_K_J_per_mol_K": 566, "strongest_harmonic_infrared_bands_[cm⁻¹,km/mol]": [[608, 97], [990, 312], [1235, 134], [2960, 566], [3011, 309]], "atoms_Å": "Sn 0.000 0.000 0.000; C -2.037 1.574 1.538; N -1.412 1.424 0.247; C -2.308 1.713 -0.847; H -2.934 0.946 1.658; H -2.350 2.616 1.691; H -1.339 1.318 2.337; H -3.214 1.087 -0.839; H -1.807 1.567 -1.806; H -2.638 2.759 -0.802; C -1.304 -2.388 -1.212; N -0.427 -1.959 -0.150; C -0.553 -2.752 1.050; H -1.164 -1.772 -2.103; H -1.077 -3.425 -1.492; H -2.371 -2.352 -0.939; H -0.281 -3.795 0.840; H -1.576 -2.759 1.457; H 0.119 -2.383 1.825; C 1.757 -0.448 -2.391; N 0.883 0.490 -1.732; C 1.168 1.866 -2.050; H 1.520 -1.470 -2.093; H 1.641 -0.379 -3.481; H 2.819 -0.268 -2.164; H 0.499 2.536 -1.507; H 2.204 2.151 -1.807; H 1.026 2.051 -3.123; O 1.073 0.042 1.655; H 1.425 0.911 1.849"}}, {"species": "Sn(NMe2)2(OH)", "name": "bis(dimethylamido)(hydroxo)tin", "formula": "C4H13N2OSn", "spin": "doublet", "⟨S²⟩_in_ωB97M-V": 0.766, "starts_relaxed": {"by the learned potential": 32, "by DFT, until clearly higher": 3}, "in_PBE0-D3(BJ)": {"bonds_to_the_centre": [{"ligand": "NMe2", "count": 2, "distances_Å": {"Sn–N": 2.072}, "bond_order": 0.83, "relaxed_force_constant_N_per_m": 170, "ligand's_intrinsic_charge_e": -0.27}, {"ligand": "OH", "count": 1, "distances_Å": {"Sn–O": 1.999}, "bond_order": 0.74, "relaxed_force_constant_N_per_m": 267, "ligand's_intrinsic_charge_e": -0.5}], "angles_degrees": {"N–Sn–N": [101], "N–Sn–O": [96, 102]}, "centre's_charge_e": {"intrinsic": 0.98, "Bader": 1.46}, "centre's_intrinsic_spin_population": 0.32, "dipole_moment_D": 1.82, "highest_filled_level_eV": -5.64, "orbital_gap_eV": 2.45, "zero_point_energy_kJ_per_mol": 459.8, "entropy_at_298_K_J_per_mol_K": 479, "strongest_harmonic_infrared_bands_[cm⁻¹,km/mol]": [[567, 105], [798, 86], [1443, 130], [2963, 635], [2972, 114]], "atoms_Å": "Sn 0.000 0.000 0.000; C -0.312 3.014 -0.312; N 0.563 1.904 -0.592; C 1.954 2.274 -0.566; H -1.350 2.681 -0.283; H -0.217 3.769 -1.104; H -0.079 3.515 0.640; H 2.265 2.733 0.385; H 2.594 1.406 -0.741; H 2.163 3.006 -1.358; C 0.914 -0.841 -2.783; N -0.162 -0.957 -1.836; C -0.822 -2.236 -1.881; H 1.351 0.158 -2.739; H 1.713 -1.583 -2.638; H 0.522 -0.991 -3.798; H -1.629 -2.271 -1.147; H -0.146 -3.085 -1.706; H -1.268 -2.378 -2.874; O -1.966 0.218 0.287; H -2.214 0.199 1.211"}}, {"species": "NMe2", "name": "dimethylaminyl radical", "formula": "C2H6N", "smiles": "C[N]C", "spin": "doublet", "⟨S²⟩_in_ωB97M-V": 0.754}], "run_times": ["search over shapes, conformers and spins, with the learned potential OrbMol-v2, 3 runs (9 to 30 atoms): 11 to 247 s each on 4 vCPUs (AMD EPYC).", "PBE0-D3(BJ) relaxations and vibrations, in the DFT code (30 atoms): 232 s on 16 vCPUs (AMD EPYC).", "single points in four functionals, with PBE0's charges and bond orders, in the DFT code (30 atoms): 121 s on 16 vCPUs (AMD EPYC).", "PBE0-D3(BJ) relaxations and vibrations, in the DFT code (21 atoms): 1,035 s on 8 vCPUs (AMD EPYC).", "single points in four functionals, with PBE0's charges and bond orders, in the DFT code (21 atoms): 145 s on 8 vCPUs (AMD EPYC).", "PBE0-D3(BJ) relaxations and vibrations, in the DFT code (9 atoms): 16 s on 4 vCPUs (AMD EPYC).", "single points in four functionals, with PBE0's charges and bond orders, in the DFT code (9 atoms): 31 s on 4 vCPUs (AMD EPYC).", "PBE0 single points without and with spin–orbit coupling, in the DFT code, 2 runs (21 to 30 atoms): 14 to 96 s each on 8 vCPUs (AMD EPYC).", "CCSD(T) in a triple-zeta basis, and MP2 in a quadruple-zeta one, in the DFT code (30 atoms): 56 s on one H200.", "CCSD(T) in a triple-zeta basis, and MP2 in a quadruple-zeta one, in the DFT code (21 atoms): 62 s on one H100.", "PBE0 single points without and with spin–orbit coupling, in the DFT code (9 atoms): 23 s on 4 vCPUs (AMD EPYC).", "CCSD(T) in a triple-zeta basis, and MP2 in a quadruple-zeta one, in the DFT code (9 atoms): 28 s on 8 vCPUs (AMD EPYC).", "PBE0-D3(BJ) single points of the two unrelaxed fragments, in the DFT code (21 atoms): 13 s on 8 vCPUs (AMD EPYC)."]}